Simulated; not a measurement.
{"formula": "Ca2PtSnO6", "space_group": "P2_1/c", "property": "point defect", "of": {"defect": "Ca vacancy"}, "method": {"name": "DD-RSH-CAM supercell at one k-point, with the atoms held where r²SCAN left them after a search in PBEsol, and corrected for its size", "program": "VASP 6.6.1, with our DFT code for the band gap and the permittivities, and pydefect 0.10.1 for the correction"}, "notes": ["Charges from +2 to −2 were calculated, in a supercell of 80 atoms whose images lie 10.9 Å apart. There, at one mean-value k-point, away from Γ, VASP relaxed 45 defect structures with PBEsol, and then, with r²SCAN, the best at each charge that the defect held. A relaxation stops, often at its first step in the second functional, once it is predicted to gain under 4 meV more in the first or 8 meV in the second, and that gain is counted. One that runs out of steps may have up to 50 meV left. The size correction (after Kumagai and Oba) uses a static permittivity of 12.8 to 15.7 by axis.", "At a charge of 0 or above, the vacancy's holes can bond the anions around it in many ways. So further starting structures brought those anions together, or moved one towards the empty site. The most promising new structures, if any, were also relaxed in r²SCAN, and count where it finds them clearly lower. A still lower one isn't ruled out.", "The remaining notes are on the crystal's structure and ground state.", "In our tests on compounds of Rh, Ir, Pd, Pt or Au with oxygen or a halogen, the gap in r²SCAN was typically 30 to 50% narrower than HSE06's, which may itself be too wide."], "caution": "Some of these results are doubtful; see the notes after them.", "values": {"host_band_gap_eV": 3.7, "stable_charges": [0, -1, -2], "further_charges_may_be_stable": true, "transition_levels": [{"charges": "0/-1", "above_valence_band_eV": null, "below_conduction_band_eV": null}, {"charges": "-1/-2", "above_valence_band_eV": 1.27, "below_conduction_band_eV": 2.43}]}, "structure": {"cell": {"a": 5.456, "b": 5.64, "c": 9.451, "beta": 124.56}, "sites": [["Ca", "4e", 0.2319, 0.0589, 0.7487], ["Pt", "2a", 0, 0, 0], ["Sn", "2d", 0.5, 0, 0.5], ["O", "4e", 0.1398, 0.2014, 0.4462], ["O", "4e", 0.245, 0.6999, 0.4441], ["O", "4e", 0.3537, 0.0382, 0.2471]], "relaxed_in": "r²SCAN", "starting_structure": "a calculated one from the Alexandria database"}, "ground_state": {"method": "r²SCAN", "program": "our DFT code", "energy_above_hull_meV_per_atom": 37, "magnetic_order": "none"}, "notes_on_the_results": {"notes": ["VASP then ran DD-RSH-CAM on four of the defect's structures and on the perfect cell, with the atoms held. Those are the states that were stable in r²SCAN or might become so, and the hybrid hasn't tested any other charge. The valence-band top is the perfect cell's highest level, moved by r²SCAN's step from its k-point to the true top, and the gap of 3.7 eV is DD-RSH-CAM's by our DFT code. These values leave out spin–orbit coupling, which narrows the ground state's gap by 0.09 eV. DD-RSH-CAM's share of exact exchange falls from 100% at short range to 18% at long range, which is the inverse of the crystal's electronic permittivity, and is half way between at 0.3 Å. Where a band edge is made of d levels whose shell isn't full, DD-RSH-CAM's gap can be far too wide: by 1 to 3 eV in the monoxides from MnO to NiO (Liu et al., 2020, J. Phys.: Condens. Matter 32, 015502). In our tests it is 0.7 eV too wide in TiO₂, whose shell is empty, and in LiCoO₂, whose cobalt has no moment, it is 6.5 eV where HSE06 gives 4.2.", "As the Fermi level rises through the gap, the defect's charge goes from 0 to −1, then −2. (0/−1) isn't settled: at a charge of 0, a further hole may well be held like the one before it, but this method can't show by how much. (−1/−2) lies 1.27 eV above the valence-band top and 2.43 eV below the conduction-band bottom. It isn't known whether the defect can turn positive.", "Counting from the valence-band top, the study from r²SCAN's energies, in HSE06's gap of 2.8 eV, has (0/−1) not settled; (−1/−2) at 0.73 eV. That puts (−1/−2) 2.02 eV below HSE06's conduction-band bottom. That study's energy at a charge of −1 isn't plain r²SCAN's, whose self-interaction tends to spread a carrier. The trapped hole's energy is taken from its orbital, as calculated in the same structure without that carrier.", "At a charge of −2, its 8 nearest O (at first 2.30 to 2.79 Å away) move by up to 0.3 Å outwards. At a charge of −1, with one unpaired electron and 64% of the atoms' spin on one O, its 8 nearest O (at first 2.30 to 2.79 Å away) move by up to 0.3 Å outwards.", "At a charge of −1, DD-RSH-CAM leaves a force of 1.8 eV/Å, net of any in the perfect cell, on an atom, so that state might gain up to some tenths of an eV by relaxing. With self-interaction taken out, the study in r²SCAN traps a hole 0.73 eV from the valence-band top, at a charge of −1. Methods can differ by half an eV or more on such a carrier, even on one structure.", "These further numbers aren't settled. By DD-RSH-CAM's own states, at +2, 0, −1 and −2, (0/−1) lies 0.39 eV inside the valence band."], "on_the_method": {"known_error": "This sort of defect wasn't checked systematically, but donors' levels deeper than 0.1 eV were 0.4 eV from measured ones on average, and anion vacancies' 0.2 eV."}}, "run_times": {"this_property": ["Our DFT code, r²SCAN DFPT permittivity and Born charges with their ground state (20 atoms, 72 k-points, further k-points of its own for the field's response): 52 s on 16 vCPUs (Intel Xeon).", "Our DFT code, RPA@r²SCAN dielectric matrix at one q-point with its ground state (20 atoms, 2 k-points, 999 empty bands, 150 eV screening cutoff): 11 s on 16 vCPUs (AMD EPYC).", "Our DFT code, DD-RSH-CAM single point (20 atoms, 40 k-points): 1.8 min on 16 vCPUs (Intel Xeon).", "Our DFT code, DD-RSH-CAM's screened stand-in single point with band energies (20 atoms, 40 k-points, bands at 2 k-points): 2.1 min on 16 vCPUs (AMD EPYC).", "Our DFT code, r²SCAN single point (20 atoms, 36 k-points): 11 s on 4 vCPUs (AMD EPYC).", "Our DFT code, HSE06 single point with band energies (20 atoms, 40 k-points, bands at 2 k-points): 87 s on 16 vCPUs (AMD EPYC).", "Our DFT code, r²SCAN single point with band energies (20 atoms, 72 k-points, bands at 4 k-points): 14 s on 4 vCPUs (AMD EPYC).", "Our DFT code, r²SCAN DFPT Γ-point phonons, permittivity and Born charges with their ground state (20 atoms, 72 k-points, further k-points of its own for the field's response): 91 s on 16 vCPUs (AMD EPYC).", "pydefect, finite-size charge corrections, 40 runs: 2 to 5 s each on 4 vCPUs, summing to 93 s.", "Its runs, timed or not, include those on the perfect crystal, and the semilocal search for the defect's structures."]}}